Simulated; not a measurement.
{"material": "amorphous Si₅₀Ge₂₀Se₃₀", "nominal_atomic_percent": {"Ge": 20.0, "Se": 30.0, "Si": 50.0}, "how_its_cells_were_made": "A learned potential (a NEP) cooled 6 melts of about 100 atoms (starting temperature 1200 K) at 0.7 K/ps, under 0.3 GPa, and another, PET-MAD, annealed them. VASP, in r²SCAN+rVV10 without spin, then relaxed each glass's atoms and volume at 0 K. The melts were cooled under a load, which was chosen to bring six trial glasses near their measured densities. So fast a quench leaves more disorder than a real glass has, and the composition may really crystallise or unmix.", "cell": "Number 1 of 6. One cell's values scatter about the glass's.", "atoms_in_the_cell": {"Ge": 20, "Se": 30, "Si": 50}, "structure": {"method": "A learned potential's quench, last relaxed in r²SCAN+rVV10 by our DFT code.", "cubic_cell_side_angstrom": 13.365, "positions_angstrom": {"Ge": [[11.96, 13.31, 12.43], [3.86, 7.71, 5.04], [5.26, 10.03, 8.07], [3.82, 0.52, 6.5], [13.19, 10.45, 1.71], [5.75, 10.44, 1.95], [4.75, 9.99, 5.47], [2.35, 12.02, 11.84], [4.19, 7.18, 1.18], [7.56, 5.6, 12.21], [10.94, 9.27, 2.0], [9.84, 6.24, 9.67], [2.88, 11.38, 4.34], [6.61, 7.14, 0.6], [6.08, 6.62, 10.32], [0.0, 2.13, 12.3], [12.18, 13.19, 9.99], [0.04, 11.39, 12.72], [5.67, 0.26, 12.88], [2.11, 1.98, 0.35]], "Se": [[7.55, 0.18, 2.67], [8.59, 3.81, 9.46], [6.67, 10.33, 4.17], [0.01, 0.18, 6.47], [5.83, 0.47, 7.81], [3.03, 7.07, 7.23], [7.21, 3.14, 6.05], [9.99, 9.79, 4.16], [2.7, 2.48, 7.25], [7.2, 2.09, 12.83], [10.32, 3.75, 12.94], [11.83, 2.18, 2.9], [3.84, 2.27, 10.63], [0.1, 7.86, 13.27], [10.78, 6.86, 2.13], [9.52, 6.15, 6.52], [12.98, 4.08, 6.66], [12.81, 7.99, 7.64], [6.06, 5.94, 7.94], [12.71, 12.01, 3.49], [3.91, 3.76, 0.65], [8.67, 3.76, 2.88], [1.88, 4.04, 3.84], [9.87, 6.92, 12.14], [8.74, 13.13, 5.59], [9.24, 9.99, 7.65], [2.05, 5.1, 9.67], [7.08, 6.68, 2.96], [1.72, 0.59, 2.22], [4.56, 1.57, 4.47]], "Si": [[0.22, 6.5, 9.4], [5.06, 12.2, 9.15], [0.15, 1.77, 9.87], [10.01, 2.29, 8.35], [2.81, 8.52, 10.76], [7.9, 4.76, 7.45], [8.7, 9.99, 9.9], [13.15, 8.17, 5.27], [9.86, 12.2, 7.34], [12.15, 3.27, 8.67], [12.08, 10.31, 4.94], [9.69, 12.49, 12.92], [12.84, 11.08, 8.99], [10.26, 3.09, 4.37], [9.5, 10.19, 0.22], [6.35, 12.24, 11.09], [3.13, 9.03, 8.47], [3.65, 9.46, 1.22], [12.04, 11.66, 6.87], [2.94, 5.72, 13.15], [12.15, 6.43, 3.96], [0.65, 5.69, 0.45], [0.54, 8.15, 11.03], [8.63, 0.85, 0.77], [4.1, 3.97, 3.09], [5.95, 10.08, 11.83], [9.2, 1.94, 6.11], [6.54, 8.95, 9.85], [1.73, 7.85, 3.94], [12.5, 4.34, 12.44], [3.75, 13.3, 3.09], [2.75, 12.43, 9.51], [10.04, 2.57, 1.52], [11.17, 4.91, 5.47], [1.69, 10.85, 8.22], [1.91, 9.82, 2.73], [8.65, 12.25, 10.78], [5.62, 12.78, 1.73], [11.94, 5.06, 10.16], [0.85, 5.86, 2.89], [1.95, 12.25, 6.36], [12.4, 9.88, 10.97], [10.17, 9.17, 11.54], [2.31, 1.37, 9.18], [3.66, 10.07, 12.33], [3.47, 0.75, 12.31], [4.85, 6.26, 3.31], [9.93, 0.13, 9.27], [7.22, 9.46, 0.36], [3.61, 6.32, 10.94]]}}, "density": {"method": "The volume that VASP's r²SCAN+rVV10 gave after the learned potential's quench.", "known_error": "It was about 4% under the measured density in 32 chalcogenide glasses and films.", "g_per_cm3": 3.64}, "thermal_conductivity": {"method": "Calculated by the harmonic theory of Allen and Feldman, in r²SCAN+rVV10 without spin, by our plane-wave PAW DFT code. That relaxed the cell's atoms again at its volume, to 0.003 eV/Å, and found its force constants by perturbation theory, at 300 eV and Γ. They were interpolated to 4×4×4 wavevectors. The long-ranged forces of the Born charges are left out in this cell, where the filled and empty levels at that k-point, which may be a defect's, lie within 0.5 eV, and the levels there are smeared by 0.05 eV. A mode's diffusivity sums its couplings to the others by the heat flux, and we gave that sum's delta function a Gaussian's standard deviation of 0.69 meV, which is four spacings of the lower half of the modes. The modes have Bose–Einstein statistics, and the structure is frozen at every temperature. Anharmonicity, the long free paths of sound waves, any electrons' heat and a film's interfaces are left out.", "known_error": "It usually reads low, and it failed its check on changes. For about 35 chalcogenide glasses and films at room temperature, it gave a median of about 0.75 of the measured value, and 0.6 to 1.15 for eight in ten. Most bulk selenides read about 0.7, as did Ge₂Sb₂Te₅, the best-measured film, while one laboratory's films and two Te-rich glasses mostly read high. It followed the changes among bulk Ge–Ga–Se glasses, but among like tellurides it did worse than assuming none. Other temperatures are unchecked, and many such glasses soften or crystallise below 600 K.", "at_300_k_w_per_m_k": 0.279, "along_x_y_and_z_at_300_k_w_per_m_k": [0.271, 0.241, 0.324], "by_temperature_w_per_m_k": {"100 K": 0.212, "150 K": 0.246, "200 K": 0.263, "250 K": 0.273, "300 K": 0.279, "400 K": 0.285, "500 K": 0.288, "600 K": 0.29}}, "run_times": ["r²SCAN+rVV10 relaxation, perturbation theory and Allen–Feldman sums in our DFT code (100 atoms): 541 s on 16 vCPUs (AMD EPYC)."]}